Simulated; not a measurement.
{"formula": "SnH5C2PO3", "space_group": "Cc", "property": "spin–orbit splittings at the band edges", "method": {"name": "r²SCAN with spin–orbit coupling", "program": "dft", "known_error": "In our tests on 11 semiconductors with no atom heavier than tellurium, r²SCAN's split-off energies were typically 5% under the measured ones (in Carrier and Wei, arXiv:cond-mat/0403409), while its gaps are usually too narrow, and its spin splittings have had only one test against measurement (Sakano et al., arXiv:1205.3005)."}, "notes": ["The bands, and so the gap, were made self-consistent with spin–orbit coupling, with no atom moved.", "Coordinates of k are in the reciprocal axes of the conventional cell.", "The remaining notes are on the crystal's structure and ground state.", "The gap in r²SCAN+rVV10 is typically 20 to 30% too narrow, by our tests."], "values": {"r²SCAN_gap_without_the_coupling_eV": 4.39, "r²SCAN_gap_with_the_coupling_eV": 4.36, "valence_top_at": "near k = (0, 0, 0.33)", "conduction_bottom_at": "near k = (0.53, 0.03, 0)", "valence_spin_splitting_meV": 2, "conduction_spin_splitting_meV": 10}, "structure": {"cell": {"a": 4.597, "b": 18.291, "c": 6.396, "beta": 99.19}, "sites": [["Sn", "4a", 0, 0.0707, 0], ["H", "4a", 0.0702, 0.2632, 0.188], ["H", "4a", 0.1562, 0.3739, 0.8399], ["H", "4a", 0.2418, 0.2433, 0.9662], ["H", "4a", 0.3222, 0.1696, 0.366], ["H", "4a", 0.411, 0.3044, 0.1615], ["C", "4a", 0.0313, 0.3497, 0.9548], ["C", "4a", 0.1988, 0.2866, 0.0749], ["P", "4a", 0.4401, 0.0774, 0.621], ["O", "4a", 0.2245, 0.4647, 0.2136], ["O", "4a", 0.231, 0.0273, 0.4747], ["O", "4a", 0.3017, 0.1122, 0.7995]], "relaxed_in": "r²SCAN+rVV10", "starting_structure": "a measured one from the Crystallography Open Database"}, "ground_state": {"method": "r²SCAN+rVV10", "program": "dft", "energy_above_hull_meV_per_atom": 17, "magnetic_order": "none"}, "notes_on_the_results": {"notes": ["Without the coupling, neither edge is a threefold level that lies clear of the other bands, so no split-off energy is given.", "Spins at the valence edge: the band's two branches lie 2.0 meV apart. The edge lies 0.166 Å⁻¹ from the zone-boundary point k = (0, 0, 0.5), where time reversal makes them meet, and 96 meV higher than the band there. That is more than the splitting, so the edge has been moved by something else, and no linear coefficient describes it.", "Spins at the conduction edge: the band's two branches lie 10 meV apart. The edge lies 0.167 Å⁻¹ from the zone-boundary point k = (0.5, 0.5, 0), where time reversal makes them meet, and 5.8 meV lower than the band there. Near that point they part by 2αk, with α of 0.09 eV Å roughly along [3 0 1] and next to nothing across it. But the edge lies in a direction in which they part far less, so it has been moved by something else, and no linear coefficient describes it."]}, "run_times": {"this_property": ["r²SCAN single point (24 atoms, 40 k-points): 16 s on 4 vCPUs (AMD EPYC).", "r²SCAN single point (24 atoms, 162 k-points): 14 s on 16 vCPUs (AMD EPYC).", "r²SCAN single point with band energies, 2 runs (24 atoms, 40 k-points): 13 s (bands at 43 k-points) and 16 s (bands at 104 k-points) on 16 vCPUs (AMD EPYC).", "r²SCAN single point with band energies (24 atoms, 40 k-points, bands at 15 k-points): 17 s on 4 vCPUs (AMD EPYC).", "r²SCAN+SOC single point with band energies (24 atoms, 40 k-points, with a search for the band edges over many further k-points): 47 s on 16 vCPUs (AMD EPYC).", "Together these used 26 vCPU-minutes."]}}